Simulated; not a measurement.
{"formula": "CuMnOSe", "space_group": "P4/nmm", "property": "relaxed structure and formation energy", "method": {"name": "r²SCAN", "program": "dft", "known_error": "On compounds other than oxides and halides in our tests, it missed measured formation enthalpies by 0.06 eV per atom and volumes by 1.6% on average. Its competing phases and elements may have used any of our builds. Put on one zero, their energies agreed within 0.13 meV per atom in nine of ten, but about one magnetic run in fifty ended in another state."}, "notes": ["The hull is built from a list of measured and predicted phases of these elements, in the same method. Most of those were relaxed by a learned potential and then loosely by DFT, which in a few left the potential's cell as it was.", "In our tests the cohesive energies of 22 transition metals missed by 0.4 eV per atom on average, and a compound carries its elements' errors in proportion.", "Our list of phases has no other structure of this formula, so none was compared.", "r²SCAN binds monovalent Cu in oxides too weakly against divalent Cu and the metal, by about 0.1 eV for each Cu atom in our test against measurement. So it makes Cu₂O unstable against CuO and Cu, though the real one is stable.", "Its gap is called direct or indirect in the zone of the magnetic cell, which is twice as large as the crystal's primitive cell and folds its bands.", "r²SCAN can choose the wrong magnetic order, or give one to a crystal that really has none."], "caution": "Some of these results are doubtful; see the notes after them.", "structure": {"origin_choice": 2, "cell": {"a": 3.805, "c": 9.525}, "sites": [["Cu", "2c", 0.25, 0.25, 0.0268], ["Mn", "2c", 0.25, 0.25, 0.6172], ["O", "2a", 0.75, 0.25, 0], ["Se", "2c", 0.25, 0.25, 0.3435]], "relaxed_in": "r²SCAN", "before_relaxation": {"source": "a calculated one from the Open Quantum Materials Database", "space_group": "P4/nmm", "origin_choice": 2, "cell": {"a": 3.832, "c": 8.928}, "sites": [["Cu", "2c", 0.25, 0.25, 0.0387], ["Mn", "2c", 0.25, 0.25, 0.6454], ["O", "2a", 0.75, 0.25, 0], ["Se", "2c", 0.25, 0.25, 0.3439]]}}, "values": {"formation_energy_eV_per_atom": -0.692, "energy_above_hull_meV_per_atom": 424, "cohesive_energy_eV_per_atom": 3.81, "band_gap_eV": 0.06, "gap_is_direct": true, "least_direct_gap_eV": 0.06, "density_g_per_cm3": 5.14, "volume_Å3_per_atom": 17.24, "magnetic_order": "antiferromagnetic", "kind_of_order_is_decided_in_this_method": true, "net_moment_μB_per_formula_unit": 0.0, "dimensions_of_bonding": 3, "is_polar": false, "nearest_neighbours_Å": {"Cu–O": 1.92, "Mn–Se": 2.61}, "neighbours": {"Cu": "4 O at 1.92 Å, 4 Cu at 2.74 Å and 1 Se at 3.02 Å", "Mn": "5 Se (1 at 2.61 and 4 at 2.72 Å) [MnSe₅ square pyramid]", "O": "4 Cu at 1.92 Å", "Se": "5 Mn (1 at 2.61 and 4 at 2.72 Å) and 1 Cu at 3.02 Å"}, "shortest_distances_of_other_pairs_Å": {"Mn–Mn": 3.5, "Cu–Mn": 3.9}, "lowest_mixture_of_other_formulas": [{"formula": "Mn3O4", "space_group": "I4_1/amd", "share_of_atoms": 0.438, "formation_energy_eV_per_atom": -2.083}, {"formula": "Cu3Se2", "space_group": "P-42_1m", "share_of_atoms": 0.391, "formation_energy_eV_per_atom": -0.191, "structure_is_from": "the Materials Project"}, {"formula": "CuMn2Se4", "space_group": "Fd-3m", "share_of_atoms": 0.109, "formation_energy_eV_per_atom": -0.651, "structure_is_by_analogy": true}, {"formula": "MnSe", "space_group": "F-43m", "share_of_atoms": 0.062, "formation_energy_eV_per_atom": -0.94, "structure_is_from": "the Materials Project"}], "energy_above_that_mixture_meV_per_atom": 424}, "notes_on_the_results": {"notes": ["DFT reaches this structure both by itself and after a learned potential has taken the relaxation's first steps. No distortion of lower symmetry was looked for, except any that an order of spins or orbitals brings, so the crystal may be unstable against one.", "Through its 4 O and 1 Se, Cu shares edges with 4 Cu, and corners with 4 Cu (Cu–O–Cu 165°) and 5 Mn. Through its 5 Se, Mn shares edges with 8 Mn, and corners with 5 Cu and 4 Mn (Mn–Se–Mn 164°).", "The formation energy is relative to fcc Cu, antiferromagnetic δ-Mn (lower in r²SCAN than its usual form), O₂ molecules and trigonal Se.", "The MnSe in the mixture lies 40 meV per atom below its usual form, which is in space group Fm-3m (COD 1541251).", "In its magnetic order, a distortion strains the crystal by up to 0.3%, which is averaged out in the structure that is given.", "Without a U, the gap in r²SCAN of a compound with moments on an open d shell can be several times too narrow."]}, "run_times": {"relaxation_and_ground_state": ["The learned potential PET-OMat, first guess at the structure, which DFT may not use (8 atoms): 10 s on 4 vCPUs (AMD EPYC).", "r²SCAN single point, 7 runs (spin-polarised): from 11 s (8 atoms, 72 k-points) to 41 s (8 atoms, 648 k-points) on 4 vCPUs (AMD EPYC), summing to 2.3 min.", "r²SCAN single point, 4 runs (spin-polarised, light settings): from 10 s (16 atoms, 128 k-points) to 28 s (32 atoms, 64 k-points) on 16 vCPUs (AMD EPYC), summing to 70 s.", "r²SCAN relaxation, 4 runs (spin-polarised): from 14 s (16 atoms, 150 k-points, 2 steps) to 26 s (16 atoms, 150 k-points, 7 steps) on 16 vCPUs (AMD EPYC), summing to 80 s.", "r²SCAN relaxation (8 atoms, 100 k-points, spin-polarised, 6 steps): 28 s on 4 vCPUs (AMD EPYC).", "r²SCAN single point with band energies, 6 runs (16 atoms, 336 k-points, spin-polarised): from 19 s (bands at 20 k-points) to 31 s (bands at 109 k-points) on 16 vCPUs (AMD EPYC), summing to 2.4 min.", "Together these used 90 vCPU-minutes."]}}